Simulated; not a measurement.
{"formula": "MgCu4Si2", "space_group": "R-3m", "property": "Bader charges", "method": {"name": "r²SCAN, with Bader's analysis of the density", "program": "our DFT code", "known_error": "In our tests on over 100 crystals, our DFT code's and VASP's mean charges of an element differed by 0.01 e in the median, and by about 0.3 e at most, in perchlorates, where our DFT code's match a calculation with all the electrons."}, "notes": ["Sites are numbered by element in the order of the structure's list, and are given only where an element's atoms differ by 0.05 e or more.", "A Bader charge is not an oxidation state: in a salt it's usually smaller, and in an alloy it also counts how the atoms share the space.", "Our own script averages the atoms' charges, and gives any maximum of the density on a bond between two like atoms of a non-metal or metalloid to those atoms.", "Electrons between the atoms, as in an electride, count as an atom's unless the density has a maximum there."], "structure": {"cell": {"a": 4.025, "c": 20.671}, "sites": [["Mg", "3a", 0, 0, 0], ["Cu", "6c", 0, 0, 0.1304], ["Cu", "6c", 0, 0, 0.4068], ["Si", "6c", 0, 0, 0.2468]], "relaxed_in": "r²SCAN", "starting_structure": "a calculated one from the Alexandria database"}, "values": {"mean_charges_e": {"Mg": 1.64, "Cu": -0.24, "Si": -0.33}, "charges_of_unlike_sites_e": {"Cu1": -0.04, "Cu2": -0.45}, "mean_basin_volumes_Å3": {"Mg": 5.6, "Cu": 14.3, "Si": 17.0}}, "ground_state": {"method": "r²SCAN", "program": "our DFT code", "energy_above_hull_meV_per_atom": 96, "magnetic_order": "none"}, "run_times": {"this_property": ["Our DFT code, r²SCAN single point with Bader charges (7 atoms, 864 k-points): 20 s on 4 vCPUs (AMD EPYC)."]}}